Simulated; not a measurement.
{"material": "amorphous SiO₂/largely crystalline HfO₂ with an oxide layer of 50% Ag and 50% Lu, at 10.9×10¹⁴ cations/cm²", "family": "thinner and thicker dipole layers between amorphous silica and largely crystalline hafnia", "design": {"dopant": "Lu", "codopant": "Ag", "share": 50, "cations": 12}, "added_cations_1e14_per_cm2": {"Ag": 5.44, "Lu": 5.44}, "method": "Learned potentials made this structure. NEP89 quenched the two films, and PET-MAD relaxed them, and then, with every mass set to 25 u, melted the middle of the stack at 5000 K, held it at 3200 K for 4.5 ps, cooled it to 1400 K in 9 ps and then to 100 K, and relaxed it. r²SCAN at 500 eV (PAW, Γ point, dipole correction) then relaxed it for up to 12 steps, towards 0.12 eV/Å. Atoms tagged 0 stayed where the potentials put them, and those tagged 2 moved as one body. The undoped stacks' and crystalline oxides' values were calculated beforehand in the DFT code, with the same PAW files. A threshold shift is the vacuum step of a blank, which is the same stack with a layer of HfO₂, less this stack's. The blank's layer has as many cations as this one. What HSE06 adds to the blank is taken from a blank with eight. No cell was tested for whether bonds still join the silica to the hafnia.", "check_against_measurements": "At this dose the method failed its check. With La, Al and Y, mean shifts from the blank were 0.37 V off, where predicting no shift gives 0.29, though the three came out in the measured order. From the stack with no layer, which wasn't the check's zero, they were 0.20 V off. The measured values were interpolated or scaled from other doses, and the other elements and quantities are unchecked at this one. No measured shift was compared for Ag. No measured shift was compared for Lu.", "limits": "There is no silicon channel, gate metal or fixed charge, and the layer was put at the interface by hand. The potentials have no explicit long-range electrostatics. PET-MAD's energies favour large dipoles more than r²SCAN's do, so it probably exaggerates differences between layers. The slab's free faces can set its gap. The melt's height is fixed by an assumed volume for each oxide, which the added thickness mostly repeats.", "note": "This is one small glass. Its step scatters from glass to glass by 0.6 to 1.2 V, depending on the layer, so only the mean of many is a prediction. A state's shares are as the DFT code divides it among the atoms, and another division would give other shares.", "zero_of_the_shifts": "The blank only adds HfO₂ to HfO₂, which should shift nothing, yet its vacuum step lies 0.41 ± 0.05 V from that of the stack with no layer, for an unknown cause. So the zero of these shifts is unsure by about that much, and those from the blank were mostly more negative than the measured ones.", "threshold_shift_of_all_cells_V": {"mean": -1.001, "standard_error": 0.092, "cells": 122, "mean_from_the_stack_with_no_layer": -0.573}, "r2SCAN": {"vacuum_step_hafnia_less_silica_eV": -2.743, "slab_gap_eV": 2.476, "highest_filled_state_shares": {"O": 0.41, "Si": 0.02, "Hf": 0.0, "Lu": 0.0, "Ag": 0.57}, "lowest_empty_state_shares": {"O": 0.48, "Si": 0.02, "Hf": 0.19, "Lu": 0.03, "Ag": 0.28}, "threshold_shift_V": 0.869, "largest_force_left_eV_per_angstrom": 0.686, "dopants": {"Ag": {"effective_coordination_number": 2.93, "oxygen_bond_angstrom": 2.275, "share_of_its_oxygens_on_Si": 0.85, "share_of_its_oxygens_on_Hf": 0.23}, "Lu": {"effective_coordination_number": 5.14, "oxygen_bond_angstrom": 2.201, "share_of_its_oxygens_on_Si": 0.55, "share_of_its_oxygens_on_Hf": 0.45}}, "Si_O_Si_bridges": 40, "oxygens_on_one_Si": 16, "O_O_bonds": 0}, "structure_from_the_learned_potentials": {"cell_angstrom": [10.5, 10.5, 30.0], "elements": "O O O O Si O O Si O Si O Si O O O O O Si Si O O Si Si Si O Si O O O Si O O O Si Si O O O Si O Si O O Si O Si O O Si O O O O O Si O O O O O O Si O Si Si O O O Si O O Si O O Hf O O O O O Hf O Hf Hf O O O Hf Hf O Hf Hf O O Hf Hf O O O O O O O O O Hf O O Hf Hf O O O O O O O Hf O O O Hf Hf Hf O Hf Hf O O O Hf O O O Hf O O O Hf O Hf O Hf O O O O Lu Lu O O Ag O O Lu Lu Lu O Ag Ag Lu Ag O O Ag Ag O O", "tags": "111010101100111010101010011111110101000001110000000000011001110011110001112212122212112122222111111122121221212212112121112111222212211221112122111111111111111111111111", "positions_angstrom": [[5.014, 6.16, 16.254], [7.515, 7.966, 9.959], [10.217, 3.991, 10.952], [5.884, 2.443, 5.684], [3.649, 2.27, 15.122], [0.564, 1.267, 5.598], [8.536, 5.506, 12.122], [8.22, 1.629, 8.484], [9.237, 6.206, 9.511], [3.772, 6.872, 15.404], [4.979, 0.571, 7.449], [3.121, 4.092, 7.866], [7.791, 0.162, 10.884], [4.235, 7.246, 13.853], [7.076, 3.719, 16.72], [8.508, 2.124, 5.444], [9.783, 1.351, 11.954], [9.2, 8.319, 6.061], [3.765, 6.658, 9.299], [8.0, 7.351, 5.455], [5.625, 0.995, 10.033], [5.835, 0.018, 8.702], [9.276, 10.285, 11.472], [1.862, 1.843, 8.961], [3.276, 1.653, 5.815], [5.958, 8.038, 10.415], [8.5, 2.348, 9.895], [3.372, 5.039, 9.184], [8.961, 9.416, 12.765], [9.698, 5.543, 11.005], [8.709, 5.603, 14.825], [0.406, 6.526, 11.415], [7.012, 6.582, 7.732], [5.775, 7.513, 13.435], [3.934, 6.487, 6.353], [2.66, 7.48, 10.061], [9.583, 1.3, 7.68], [5.411, 6.386, 5.659], [4.66, 1.943, 6.633], [0.157, 7.94, 5.412], [6.974, 6.236, 6.13], [3.903, 0.888, 15.917], [3.032, 1.966, 10.033], [7.801, 5.155, 13.541], [1.915, 0.639, 7.869], [9.534, 1.0, 6.077], [1.792, 3.168, 7.998], [2.84, 7.321, 5.494], [8.152, 7.243, 8.692], [7.395, 0.229, 8.296], [2.162, 9.77, 5.608], [4.149, 7.168, 7.795], [7.429, 4.682, 5.812], [3.195, 5.057, 6.578], [1.643, 8.293, 5.991], [7.116, 1.497, 15.097], [5.166, 6.653, 10.157], [9.048, 9.944, 5.81], [7.467, 2.858, 7.726], [6.458, 6.053, 13.391], [3.765, 8.288, 16.231], [6.591, 1.163, 11.339], [4.41, 3.12, 7.722], [1.981, 0.748, 6.224], [6.456, 2.3, 13.713], [0.501, 1.769, 9.785], [5.387, 9.094, 9.304], [5.882, 8.326, 12.006], [7.337, 3.072, 6.118], [9.196, 7.953, 7.664], [1.437, 8.235, 7.588], [9.906, 2.423, 10.72], [5.134, 4.641, 19.533], [0.679, 8.628, 20.967], [2.107, 0.546, 24.16], [0.355, 6.944, 24.585], [4.227, 8.003, 20.931], [2.111, 9.792, 22.576], [3.922, 0.388, 20.41], [5.608, 9.8, 22.573], [9.106, 0.547, 24.158], [5.608, 7.273, 22.774], [8.69, 0.001, 20.39], [5.607, 0.55, 24.157], [9.132, 9.098, 19.069], [0.178, 3.566, 20.82], [5.607, 2.023, 22.767], [8.881, 4.582, 20.51], [7.359, 8.386, 23.056], [7.358, 4.504, 24.53], [5.607, 5.799, 24.162], [0.359, 3.132, 23.058], [3.859, 4.503, 24.533], [9.92, 6.384, 20.089], [8.159, 7.266, 19.354], [9.696, 9.048, 17.005], [7.724, 9.815, 16.678], [7.363, 3.227, 20.915], [1.889, 2.639, 18.864], [5.262, 9.746, 18.13], [0.358, 4.502, 24.53], [9.108, 7.268, 22.764], [8.69, 1.363, 18.717], [7.361, 6.946, 24.584], [8.179, 7.223, 17.26], [7.358, 3.136, 23.056], [2.108, 7.265, 22.77], [2.274, 9.09, 19.018], [3.856, 8.384, 23.06], [0.136, 1.828, 18.298], [7.358, 9.754, 24.532], [0.356, 9.752, 24.527], [6.058, 7.375, 19.074], [2.108, 2.015, 22.769], [0.412, 7.556, 17.57], [6.458, 8.403, 14.62], [3.856, 6.945, 24.588], [5.554, 2.442, 20.244], [9.109, 2.018, 22.769], [0.569, 0.187, 17.324], [3.766, 3.078, 21.009], [1.938, 10.259, 20.565], [3.857, 3.136, 23.058], [5.458, 6.226, 20.647], [6.718, 0.668, 20.314], [1.105, 7.368, 19.394], [2.107, 5.796, 24.162], [5.607, 4.551, 22.575], [3.857, 1.695, 24.584], [3.859, 9.753, 24.534], [8.619, 4.875, 16.761], [7.356, 1.697, 24.582], [9.105, 9.796, 22.574], [0.223, 0.76, 20.216], [5.414, 9.517, 20.142], [9.108, 4.545, 22.572], [0.358, 1.693, 24.588], [4.928, 2.664, 14.15], [2.101, 3.963, 20.292], [2.276, 5.761, 19.561], [9.107, 5.798, 24.156], [8.198, 5.126, 18.72], [0.358, 8.381, 23.056], [2.11, 4.544, 22.577], [7.4, 6.062, 20.958], [7.478, 3.607, 13.809], [10.241, 9.566, 10.428], [3.27, 9.986, 17.264], [7.019, 1.36, 17.22], [3.53, 3.472, 16.218], [2.393, 6.087, 15.18], [4.748, 3.546, 10.534], [10.051, 3.492, 17.159], [7.394, 8.759, 20.852], [7.821, 10.056, 14.43], [5.104, 4.267, 17.346], [0.73, 7.987, 9.506], [9.951, 9.492, 15.117], [2.658, 2.056, 12.091], [0.868, 0.556, 14.534], [6.132, 8.139, 16.842], [10.065, 7.664, 13.628], [5.439, 2.256, 18.337], [6.479, 0.71, 12.951], [1.356, 4.437, 16.241], [1.724, 6.15, 13.12], [6.383, 2.708, 11.828], [2.31, 2.131, 14.178]]}, "structure_after_r2SCAN": {"cell_angstrom": [10.5, 10.5, 30.0], "elements": "O O O O Si O O Si O Si O Si O O O O O Si Si O O Si Si Si O Si O O O Si O O O Si Si O O O Si O Si O O Si O Si O O Si O O O O O Si O O O O O O Si O Si Si O O O Si O O Si O O Hf O O O O O Hf O Hf Hf O O O Hf Hf O Hf Hf O O Hf Hf O O O O O O O O O Hf O O Hf Hf O O O O O O O Hf O O O Hf Hf Hf O Hf Hf O O O Hf O O O Hf O O O Hf O Hf O Hf O O O O Lu Lu O O Ag O O Lu Lu Lu O Ag Ag Lu Ag O O Ag Ag O O", "tags": "111010101100111010101010011111110101000001110000000000011001110011110001112212122212112122222111111122121221212212112121112111222212211221112122111111111111111111111111", "positions_angstrom": [[4.513, 6.925, 16.212], [7.526, 8.027, 9.935], [9.909, 4.0, 11.164], [5.884, 2.443, 5.684], [3.798, 2.804, 14.891], [0.564, 1.267, 5.598], [8.546, 6.064, 12.053], [8.22, 1.629, 8.484], [9.095, 6.091, 9.435], [3.376, 7.626, 15.232], [4.979, 0.571, 7.449], [3.121, 4.092, 7.866], [7.738, 0.092, 11.096], [3.98, 7.71, 13.699], [6.726, 4.413, 16.405], [8.508, 2.124, 5.444], [9.77, 1.308, 12.013], [9.2, 8.319, 6.061], [3.813, 6.649, 9.302], [8.0, 7.351, 5.455], [5.645, 1.0, 10.031], [5.835, 0.018, 8.702], [9.275, 10.221, 11.557], [1.862, 1.843, 8.961], [3.276, 1.653, 5.815], [5.955, 8.071, 10.338], [8.5, 2.24, 9.918], [3.374, 5.043, 9.188], [8.98, 9.312, 12.842], [9.63, 5.607, 10.932], [8.551, 6.263, 14.726], [0.499, 6.44, 11.068], [7.012, 6.582, 7.732], [5.55, 7.895, 13.327], [3.934, 6.487, 6.353], [2.787, 7.552, 10.096], [9.583, 1.3, 7.68], [5.411, 6.386, 5.659], [4.66, 1.943, 6.633], [0.157, 7.94, 5.412], [6.974, 6.236, 6.13], [4.388, 1.645, 15.894], [3.104, 1.846, 9.958], [7.728, 5.745, 13.404], [1.915, 0.639, 7.869], [9.534, 1.0, 6.077], [1.792, 3.168, 7.998], [2.84, 7.321, 5.494], [8.152, 7.243, 8.692], [7.395, 0.229, 8.296], [2.162, 9.77, 5.608], [4.149, 7.168, 7.795], [7.429, 4.682, 5.812], [3.195, 5.057, 6.578], [1.643, 8.293, 5.991], [7.204, 2.003, 14.681], [5.24, 6.635, 10.125], [9.048, 9.944, 5.81], [7.467, 2.858, 7.726], [6.276, 6.459, 13.306], [3.402, 9.136, 15.89], [6.462, 1.029, 11.441], [4.41, 3.12, 7.722], [1.981, 0.748, 6.224], [6.516, 2.858, 13.466], [0.554, 1.945, 9.886], [5.362, 9.087, 9.218], [5.729, 8.563, 11.856], [7.337, 3.072, 6.118], [9.196, 7.953, 7.664], [1.437, 8.235, 7.588], [9.844, 2.422, 10.798], [4.758, 5.392, 19.35], [0.352, 9.344, 20.716], [1.711, 1.308, 23.939], [-0.041, 7.707, 24.364], [3.817, 8.755, 20.728], [1.715, 10.555, 22.355], [3.503, 1.125, 20.22], [5.212, 10.562, 22.352], [8.71, 1.309, 23.937], [5.212, 8.035, 22.552], [8.258, 0.783, 20.167], [5.211, 1.312, 23.936], [8.747, 9.829, 18.918], [-0.206, 4.318, 20.586], [5.211, 2.785, 22.546], [8.499, 5.35, 20.294], [6.962, 9.149, 22.835], [6.962, 5.266, 24.308], [5.211, 6.561, 23.94], [-0.037, 3.894, 22.837], [3.463, 5.266, 24.312], [9.552, 7.119, 19.795], [7.768, 8.012, 19.17], [9.338, 9.905, 16.879], [7.321, 10.444, 16.427], [7.002, 3.98, 20.718], [1.538, 3.35, 18.674], [4.885, 10.456, 17.96], [-0.039, 5.264, 24.309], [8.712, 8.03, 22.543], [8.248, 2.021, 18.469], [6.964, 7.709, 24.362], [7.81, 7.903, 17.108], [6.962, 3.899, 22.835], [1.711, 8.027, 22.549], [1.941, 9.863, 18.73], [3.46, 9.147, 22.839], [-0.299, 2.607, 18.189], [6.962, 10.516, 24.31], [-0.04, 10.514, 24.306], [5.676, 8.097, 18.882], [1.712, 2.777, 22.548], [0.038, 8.362, 17.323], [6.207, 8.78, 14.519], [3.459, 7.707, 24.367], [5.196, 3.224, 20.044], [8.713, 2.78, 22.548], [0.209, 1.007, 17.236], [3.38, 3.838, 20.798], [1.535, 10.996, 20.309], [3.461, 3.898, 22.837], [5.081, 6.979, 20.446], [6.293, 1.428, 20.189], [0.759, 8.118, 19.114], [1.711, 6.558, 23.941], [5.211, 5.313, 22.354], [3.461, 2.457, 24.363], [3.463, 10.516, 24.312], [8.255, 5.583, 16.622], [6.96, 2.459, 24.361], [8.709, 10.558, 22.352], [-0.207, 1.52, 20.074], [5.005, 10.285, 19.965], [8.712, 5.307, 22.351], [-0.039, 2.456, 24.367], [4.977, 3.256, 13.849], [1.726, 4.709, 20.06], [1.894, 6.491, 19.284], [8.711, 6.56, 23.935], [7.694, 5.82, 18.549], [-0.038, 9.144, 22.834], [1.714, 5.306, 22.356], [7.026, 6.825, 20.787], [7.459, 4.191, 13.569], [10.246, 9.603, 10.465], [3.004, 10.809, 16.995], [6.481, 1.97, 16.755], [3.412, 4.071, 15.849], [1.94, 6.917, 15.061], [4.821, 3.414, 10.425], [9.73, 4.303, 17.075], [6.977, 9.514, 20.652], [7.582, 10.397, 14.149], [4.812, 4.985, 17.155], [0.843, 8.058, 9.537], [9.677, 10.363, 15.04], [2.809, 1.955, 12.0], [0.828, 1.018, 14.394], [5.773, 8.813, 16.688], [10.192, 8.044, 14.308], [5.157, 3.028, 18.159], [5.912, 0.668, 12.903], [1.239, 4.972, 16.074], [1.572, 6.598, 12.889], [6.684, 2.652, 11.803], [2.517, 2.24, 14.079]]}, "run_times": ["melt and quench of 2 cells with the learned potential PET-MAD, 64 runs (168 atoms): 2,308 to 5,326 s each on 4 vCPUs (AMD EPYC, Intel Xeon).", "r²SCAN relaxation, 125 runs (168 atoms): 147 to 1,434 s each on 16 vCPUs (AMD EPYC, Intel Xeon).", "HSE06 single point, 4 runs (168 atoms): 546 to 1,213 s each on 16 vCPUs (AMD EPYC, Intel Xeon)."]}